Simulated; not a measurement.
{"formula": "SrHI", "space_group": "P4/nmm", "property": "phonon spectrum", "method": {"name": "harmonic phonons by finite displacements in r²SCAN+rVV10", "program": "The DFT code for the forces and phonopy 4.13 for the interpolation, with our own scripts for the force constants and sums", "known_error": "In our tests of r²SCAN on insulators without moments, the highest optical frequency at Γ, without any longitudinal shift, was typically 1.3% from the measured one (91 crystals) and the entropy at 298 K 1.2% (62), with nine in ten within about 6 and 4%, but one soft polar mode was 30% too low."}, "notes": ["The force constants are from frozen waves at 15 distinct wavevectors, on a superlattice that is at least 24 Å across.", "The LO–TO splitting is from Born charges and ε∞ found by perturbation theory with r²SCAN.", "The optical frequencies at Γ are without the shift of the longitudinal modes.", "The sums over the modes are given whether or not the crystal survives to each temperature, and leave out anharmonicity and thermal expansion.", "An instability between the calculated wavevectors could be missed, as could a weak one to a uniform strain.", "The Debye temperature is that of a Debye spectrum with the same mean frequency, and can lie far from the usual one, which rests on the sound waves.", "The dispersion's lines are in the reciprocal axes of the conventional cell, and run from Γ up to the wave that doubles the primitive cell. A point with * is interpolated, which is least sure for the lowest branches, and can make a real mode imaginary. At ζ = 0 the longitudinal modes have their shift for that direction.", "The values leave out spin–orbit coupling.", "The remaining notes are on the crystal's structure and ground state.", "The gap in r²SCAN+rVV10 is typically 20 to 30% too narrow, by our tests.", "With spin–orbit coupling a gap in r²SCAN+rVV10 is usually too narrow, so it needn't be nearer the real one than the gap without."], "values": {"has_imaginary_modes": false, "highest_frequency_cm-1": 1001, "optical_frequencies_at_gamma_cm-1": [65, 65, 68, 82, 101, 101, 126, 126, 134, 759, 759, 821, 863, 863, 909], "highest_longitudinal_frequency_at_gamma_cm-1": 1001, "frequencies_at_zone_boundary_cm-1": {"Z": [29, 32, 32, 53, 53, 54, 105, 105, 113, 125, 125, 135, 759, 759, 821, 863, 863, 1001], "X": [42, 42, 70, 70, 79, 79, 103, 103, 104, 104, 155, 155, 813, 813, 833, 833, 880, 880], "R": [59, 59, 61, 61, 70, 70, 104, 104, 107, 107, 159, 159, 814, 814, 830, 830, 881, 881], "M": [64, 64, 72, 72, 89, 89, 92, 92, 121, 121, 151, 151, 755, 755, 812, 812, 944, 944], "A": [69, 69, 79, 79, 82, 82, 93, 93, 123, 123, 151, 151, 755, 755, 814, 814, 939, 939]}, "dispersion_cm-1": {"(ζ, 0, 0)": {"ζ = 0": [0, 0, 0, 65, 65, 68, 82, 101, 123, 126, 126, 134, 759, 821, 863, 863, 869, 909], "ζ = 1/8*": [20, 23, 35, 61, 64, 67, 88, 101, 124, 124, 131, 134, 763, 820, 860, 862, 870, 903], "ζ = 1/4": [39, 44, 55, 55, 65, 69, 96, 101, 118, 119, 141, 142, 775, 820, 849, 857, 874, 892], "ζ = 3/8*": [43, 46, 61, 64, 72, 82, 101, 102, 108, 111, 151, 152, 793, 824, 833, 846, 878, 884], "ζ = 1/2": [42, 42, 70, 70, 79, 79, 103, 103, 104, 104, 155, 155, 813, 813, 833, 833, 880, 880]}, "(ζ, ζ, 0)": {"ζ = 0": [0, 0, 0, 65, 65, 68, 82, 101, 123, 126, 126, 134, 759, 821, 863, 863, 869, 909], "ζ = 1/8*": [29, 30, 49, 58, 60, 71, 89, 104, 122, 128, 130, 134, 758, 820, 851, 865, 879, 899], "ζ = 1/4": [50, 51, 54, 59, 80, 84, 92, 109, 111, 130, 139, 140, 756, 816, 817, 848, 905, 909], "ζ = 3/8*": [55, 60, 68, 73, 87, 88, 89, 101, 118, 126, 147, 148, 755, 774, 814, 823, 930, 934], "ζ = 1/2": [64, 64, 72, 72, 89, 89, 92, 92, 121, 121, 151, 151, 755, 755, 812, 812, 944, 944]}, "(0, 0, ζ)": {"ζ = 0": [0, 0, 0, 65, 65, 68, 101, 101, 110, 126, 126, 134, 759, 759, 821, 863, 863, 1001], "ζ = 1/8*": [10, 10, 10, 64, 64, 66, 102, 102, 110, 126, 126, 134, 759, 759, 821, 863, 863, 1001], "ζ = 1/4*": [19, 20, 20, 60, 60, 62, 103, 103, 111, 125, 125, 135, 759, 759, 821, 863, 863, 1001], "ζ = 3/8*": [26, 28, 28, 56, 56, 56, 104, 104, 112, 125, 125, 135, 759, 759, 821, 863, 863, 1001], "ζ = 1/2": [29, 32, 32, 53, 53, 54, 105, 105, 113, 125, 125, 135, 759, 759, 821, 863, 863, 1001]}}, "density_of_states": {"bin_width_cm-1": 50, "percent_of_modes": [7, 32, 25, 3, 0, 0, 0, 0, 0, 0, 0, 0, 0, 0, 0, 7, 13, 7, 6, 0]}, "mean_frequency_cm-1": 341, "mean_frequency_by_element_cm-1": {"Sr": 111, "H": 839, "I": 74}, "debye_temperature_of_the_mean_frequency_K": 655, "widest_gap_cm-1": 594, "branch_groups": [{"branches": 12, "range_cm-1": [0, 161], "kinetic_energy_percent": {"I": 50, "Sr": 50}}, {"branches": 6, "range_cm-1": [755, 1001], "kinetic_energy_percent": {"H": 100}}], "zero_point_energy_meV_per_atom": 63.5, "vibrational_free_energy_meV_per_atom": {"50 K": 62, "100 K": 57, "200 K": 36, "298 K": 6, "600 K": -120, "1000 K": -342}, "vibrational_entropy_J_per_K_mol_atoms": {"50 K": 6.2, "100 K": 14.7, "200 K": 25.4, "298 K": 32.5, "600 K": 47.0, "1000 K": 59.0}, "isochoric_heat_capacity_J_per_K_mol_atoms": {"50 K": 9.8, "100 K": 14.2, "200 K": 16.7, "298 K": 18.8, "600 K": 22.5, "1000 K": 24.0}, "isochoric_specific_heat_at_298_K_J_per_g_K": 0.262, "mean_on_site_force_constant_N_per_m": {"Sr": 76, "H": 42, "I": 47}, "rms_displacement_along_one_axis_at_298_K_Å": {"Sr": 0.121, "H": 0.168, "I": 0.126}, "rms_displacement_along_one_axis_at_0_K_Å": {"Sr": 0.046, "H": 0.144, "I": 0.045}, "rms_displacement_by_axis_at_298_K_Å": {"Sr": {"c": 0.154, "perpendicular to c": 0.1}, "H": {"c": 0.18, "perpendicular to c": 0.162}, "I": {"c": 0.143, "perpendicular to c": 0.117}}}, "structure": {"origin_choice": 2, "cell": {"a": 4.303, "c": 8.381}, "sites": [["Sr", "2c", 0.25, 0.25, 0.1551], ["H", "2a", 0.75, 0.25, 0], ["I", "2c", 0.25, 0.25, 0.6678]], "relaxed_in": "r²SCAN+rVV10", "starting_structure": "a calculated one from the Materials Project"}, "ground_state": {"method": "r²SCAN+rVV10", "program": "dft", "energy_above_hull_meV_per_atom": 0, "magnetic_order": "none"}, "notes_on_the_results": {"notes": ["The zone's boundary is listed only where a wave doubles the cell. The softest mode there has 53% of its kinetic energy on Sr and 46% on I, and moves the atoms mostly along c."]}, "run_times": {"this_property": ["r²SCAN+rVV10 single point, 20 runs: from 8 s (6 atoms, 64 k-points) to 18 s (12 atoms, 32 k-points) on 4 vCPUs (AMD EPYC), summing to 4.9 min.", "r²SCAN+rVV10 single point, 39 runs: from 9 s (24 atoms, 16 k-points) to 21 s (48 atoms, 8 k-points) on 16 vCPUs (AMD EPYC), summing to 9.8 min.", "r²SCAN DFPT permittivity and Born charges with their ground state (6 atoms, 64 k-points, further k-points of its own for the field's response): 19 s on 4 vCPUs (AMD EPYC).", "phonopy, phonon spectrum and thermal properties from given force constants (6 atoms): 2 s on 4 vCPUs (AMD EPYC).", "phonopy, phonon density of states from given force constants (6 atoms): 2 s on 4 vCPUs (AMD EPYC).", "phonopy, phonon dispersion from given force constants (6 atoms): 2 s on 4 vCPUs (AMD EPYC).", "Together these used 3.0 vCPU-hours."]}}